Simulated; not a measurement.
{"formula": "La5Ru2Ir", "space_group": "I4/mcm", "property": "Bader charges", "method": {"name": "r²SCAN, with Bader's analysis of the density", "program": "our DFT code", "known_error": "In our tests on over 100 crystals, our DFT code's and VASP's mean charges of an element differed by 0.01 e in the median, and by about 0.3 e at most, in perchlorates, where our DFT code's match a calculation with all the electrons."}, "notes": ["Sites are numbered by element in the order of the structure's list, and are given only where an element's atoms differ by 0.05 e or more.", "A Bader charge is not an oxidation state: in a salt it's usually smaller, and in an alloy it also counts how the atoms share the space.", "Our own script averages the atoms' charges, and gives any maximum of the density on a bond between two like atoms of a non-metal or metalloid to those atoms.", "Electrons between the atoms, as in an electride, count as an atom's unless the density has a maximum there.", "The values leave out spin–orbit coupling."], "values": {"mean_charges_e": {"La": 1.05, "Ru": -1.54, "Ir": -2.16}, "charges_of_unlike_sites_e": {"La1": 0.99, "La2": 1.06}, "mean_basin_volumes_Å3": {"La": 24.4, "Ru": 25.3, "Ir": 35.2}}, "structure": {"cell": {"a": 7.7, "c": 14.015}, "sites": [["La", "4c", 0, 0, 0], ["La", "16l", 0.1746, 0.6746, 0.1391], ["Ru", "8h", 0.367, 0.867, 0], ["Ir", "4a", 0, 0, 0.25]], "relaxed_in": "r²SCAN", "starting_structure": "a calculated one from the Alexandria database"}, "ground_state": {"method": "r²SCAN", "program": "our DFT code", "energy_above_hull_meV_per_atom": 67, "magnetic_order": "none"}, "run_times": {"this_property": ["Our DFT code, r²SCAN single point with Bader charges (16 atoms, 245 k-points): 24 s on 16 vCPUs (Intel Xeon)."]}}